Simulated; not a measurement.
{"formula": "Ni3FeSe8", "space_group": "C2/m", "property": "relaxed structure and formation energy", "method": {"name": "r²SCAN+rVV10", "program": "dft", "known_error": "On layered crystals in our tests, it missed measured formation enthalpies by 0.08 eV per atom and volumes by 1.9% on average. Its competing phases and elements may have used any of our builds. Put on one zero, their energies agreed within 0.13 meV per atom in nine of ten, but about one magnetic run in fifty ended in another state."}, "notes": ["A learned potential took the relaxation's first steps, and DFT finished it. No distortion of lower symmetry was looked for, except any that an order of spins or orbitals brings, so the crystal may be unstable against one.", "The hull is built from a list of measured and predicted phases of these elements, in the same method. Most of those were relaxed by a learned potential and then loosely by DFT, which in a few left the potential's cell as it was.", "In our tests the cohesive energies of 22 transition metals missed by 0.4 eV per atom on average, and a compound carries its elements' errors in proportion.", "The states at the Fermi level are averaged over about 0.1 eV.", "A label such as Ni1 counts that element's sites, in the structure's order.", "The formation energy is relative to ferromagnetic fcc Ni, ferromagnetic bcc Fe and trigonal Se.", "Our list of phases has no other structure of this formula, so none was compared.", "Without a U, r²SCAN+rVV10 can turn an insulating sulfide or selenide with moments into a metal, as r²SCAN did GaV₄S₈ in our tests, though most such metals had no gap in HSE06 either.", "r²SCAN+rVV10 can give a metal moments that are too large, or that the real one lacks, and can choose the wrong order."], "caution": "Some of these results are doubtful; see the notes after them.", "values": {"formation_energy_eV_per_atom": -0.312, "energy_above_hull_meV_per_atom": 33, "cohesive_energy_eV_per_atom": 3.75, "band_gap_eV": 0.0, "states_at_fermi_level_per_eV_per_atom": 0.43, "unenhanced_sommerfeld_coefficient_mJ_per_K2_per_mol_of_atoms": 1.01, "density_g_per_cm3": 6.5, "volume_Å3_per_atom": 18.38, "magnetic_order": "antiferromagnetic", "kind_of_order_is_decided_in_this_method": true, "net_moment_μB_per_formula_unit": 0.0, "dimensions_of_bonding": 2, "is_polar": false, "nearest_neighbours_Å": {"Ni–Se": 2.37, "Fe–Se": 2.39}, "neighbours": {"Ni1": "6 Se (2 at 2.37 and 4 at 2.40 Å) [NiSe₆ octahedron, angles 84 to 96°]", "Ni2": "6 Se (2 at 2.37 and 4 at 2.39 Å) [NiSe₆ octahedron, angles 84 to 96°]", "Fe": "6 Se at 2.39 Å [FeSe₆ octahedron, angles 85 to 95°]", "Se1": "3 Ni at 2.37 Å", "Se2": "1 Fe at 2.39 Å and 2 Ni at 2.39 Å", "Se3": "1 Fe at 2.39 Å and 2 Ni at 2.39 and 2.40 Å"}, "shortest_distances_of_other_pairs_Å": {"Ni–Ni": 3.53, "Ni–Fe": 3.53}, "lowest_mixture_of_other_formulas": [{"formula": "NiSe2", "space_group": "Pa-3", "share_of_atoms": 0.75, "formation_energy_eV_per_atom": -0.346, "structure_is_from": "the Materials Project"}, {"formula": "FeSe2", "space_group": "Pnnm", "share_of_atoms": 0.25, "formation_energy_eV_per_atom": -0.341, "structure_is_from": "the Materials Project"}], "energy_above_that_mixture_meV_per_atom": 33}, "structure": {"cell": {"a": 12.234, "b": 7.068, "c": 5.101, "beta": 89.58}, "sites": [["Ni", "2a", 0, 0, 0], ["Ni", "4e", 0.25, 0.25, 0], ["Fe", "2b", 0, 0.5, 0], ["Se", "4i", 0.1659, 0, 0.2353], ["Se", "4i", 0.3343, 0, 0.7548], ["Se", "8j", 0.0843, 0.2511, 0.7545]], "relaxed_in": "r²SCAN+rVV10", "before_relaxation": {"source": "a calculated one from the Alexandria database", "space_group": "C2/m", "cell": {"a": 12.521, "b": 7.207, "c": 5.812, "beta": 110.21}, "sites": [["Ni", "2a", 0, 0, 0], ["Ni", "4e", 0.25, 0.25, 0], ["Fe", "2b", 0, 0.5, 0], ["Se", "4i", 0.2017, 0, 0.2175], ["Se", "4i", 0.2992, 0, 0.7794], ["Se", "8j", 0.0473, 0.2523, 0.7788]]}}, "notes_on_the_results": {"notes": ["The crystal's relaxation moved far from the starting structure.", "The crystal's structure is within 0.1 Å of space group P-3m1.", "Through its 6 Se, each Ni shares edges with 4 Ni and 2 Fe. Through its 6 Se, Fe shares edges with 6 Ni.", "The strongest bonds, judged by their lengths, form layers, and the shortest contact between those is Se–Se at 3.29 Å."]}, "run_times": {"relaxation_and_ground_state": ["The learned potential PET-OMat, first guess at the structure, which DFT may not use (12 atoms): 10 s on 4 vCPUs (AMD EPYC).", "r²SCAN+rVV10 single point (12 atoms, 48 k-points, spin-polarised): 32 s on 4 vCPUs (AMD EPYC).", "r²SCAN+rVV10 single point, 26 runs (light settings): from 6 s (12 atoms, 192 k-points) to 3.8 min (48 atoms, 64 k-points, spin-polarised) on 16 vCPUs, summing to 17 min.", "r²SCAN+rVV10 relaxation, 16 runs: from 16 s (12 atoms, 189 k-points, 6 steps) to 1.7 min (24 atoms, 240 k-points, spin-polarised, 4 steps) on 16 vCPUs (AMD EPYC), summing to 16 min.", "r²SCAN+rVV10 single point with band energies (24 atoms, 240 k-points, bands at 154 k-points, spin-polarised): 2.9 min on 16 vCPUs (AMD EPYC).", "Together these used 9.7 vCPU-hours."]}}